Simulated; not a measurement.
{"step": "CH4* → CH3* + H*", "covered_by": "CH3*, 8 in the cell, or 7.9 a nm²", "face": "RhAl(110)", "about": "Part of a network of reactions for the thermal atomic layer deposition of RhAl on itself. The slab was cut from the crystal at rev-vdW-DF2's lattice (a = 2.990 Å), and is 6.4 Å thick, with its lowest 50% of atoms held and Al and Rh outermost. In rev-vdW-DF2 it had the lowest surface energy of 8 endings of 5 low-index faces that aren't polar, each in its smallest cell, at chemical potentials midway between those of the film's equilibria with its two neighbouring solids. In rev-vdW-DF2's tests of this slab with Cl, CO and an adatom, a finer k-mesh than the energies' moved an energy of adsorption by up to 0.04 eV (2.3%), a wider cell (where the site was the same) by 0.009 eV (0.5%), and more held layers by 0.06 eV (3.7%), where the percentages are of those energies' mean size.", "method": "Plane-wave PAW DFT in our DFT code. rev-vdW-DF2 made the structures and vibrations, from starts that learned potentials proposed, and r²SCAN+rVV10, optB88-vdW and RPBE are single points on those structures. optB88-vdW is close kin to rev-vdW-DF2, so their agreement shows little. RPBE has no dispersion, so it binds large fragments too weakly, to the slab and to each other. A star marks what is adsorbed. Energies are electronic, with no zero-point energy unless they say so. PET-MAD ran with D3 dispersion. The slab is Al32Rh32, with its lowest 32 atoms held, in a cell of 1.01 nm² by 25 Å, with a dipole correction. Its k-mesh is 2×2 shifted for structures and 3×3 for energies, which are extrapolated from a Gaussian smearing of 0.2 eV. Each energy had a search for lower electronic states. rev-vdW-DF2's also tested for a magnet, and the other methods have spin only where it found one. In a bond or a structure the slab's atoms are marked (s) and the layer's (l), and z is from the slab's highest atom under the layer alone. Atoms count as bonded within 1.22 times the sum of their covalent radii plus 0.1 Å, and hollows of different stacking aren't told apart. Wavenumbers are with the slab held still, so by the reduced mass the stretch of a bond to one of its atoms is too low, by up to about half where that atom is much the lighter. The layer is held still too, so the stretch of a heavy atom's bond to one of its light atoms can be several times too low. The layer's copies are spectators, and whatever the equation names is added to them. Every structure has that same count, which stay whole on the slab but are arranged anew, and its energy is taken against the layer alone, as its own search arranged it, which needn't be the lowest way. What is added can squeeze the spectators into the rest of a small cell, which can cost more than on a wide face at this coverage. Only a metal atom that is added, bare or in a complex, may bond to spectators, and not if one of its ligands is their like. Any other bond to one counts as another species, and so as another step. Whether such a layer would form, or last at a process's temperature, isn't tested here. Each reactant and product is at its lowest found, in a cell of its own with the whole layer.", "the_layer_alone_in_rev-vdW-DF2": {"copies_by_their_bonds": {"C to 1 Rh": 8}}, "search": "The learned potential PET-MAD began 18 scans and 40 guesses with the bonds half made, tried tops in 112 further arrangements of the spectators, and refined the lowest. DFT tried 3 of its lowest paths, and a lower one may exist. Moves between sites, of the spectators too, are taken to be faster than the step.", "known_errors": ["Against 15 barriers of small molecules on Ru, Rh, Ir and NiAl, derived from measurements (three are those of functionals that match molecular beams, one of them RPBE), the mean absolute error was 0.41 eV (46% of the mean size) in rev-vdW-DF2, 0.50 (55%) in r²SCAN+rVV10, 0.35 (39%) in optB88-vdW and 0.16 (18%) in RPBE. On average rev-vdW-DF2 put the 7 from the gas 0.56 eV (77%) too low, the 5 splittings on the surface 0.29 eV (31%) too low and the 3 recombinations 0.28 eV (22%) too high. In rev-vdW-DF2, 29 differences between them of over 0.2 eV (0.87 on average) were 58% off, and 86% had the right sign. So rev-vdW-DF2 missed our pass mark (0.2 eV and 25%, with differences under 50% off and 85% right in sign). RPBE met it. Trends between faces are barely tested. No measured case had a halogen, a precursor or a large ligand, or was on Mo or a silicide.", "That check is of clean faces. Among spectators only two values were checked, water's binding among O on Ru and CO's barrier to burning among O on Rh (with 0.44 of a layer, against the measured 0.5), and the mean absolute error was 0.18 eV (20% of the mean size) in rev-vdW-DF2, 0.33 (37%) in r²SCAN+rVV10, 0.18 (21%) in optB88-vdW and 0.27 (30%) in RPBE. These are too few for a pass.", "A lower arrangement may exist. A fragment that is no step's reactant has seldom had such a start.", "Of 161 random states and tops on covered faces, a search twice as long from another seed found one lower by over 0.1 eV for 29 (18%), by 1.12 eV at most, and only a higher one for 25. It found one for 1 of the 2 that had none.", "In 14 random cases with no spin in the narrower cells, VASP's r²SCAN+rVV10 gave the saddles' heights over their two ends within 0.008 eV of this program's on average (1.0% of their mean size), and 0.04 eV at worst."], "outcome": "The top is a saddle that was converged on DFT's forces, with a negative curvature along its mode. DFT relaxations from its two sides gave the structures before and after it. Those could stop at 0.05 eV/Å, so either may be a shelf and no true minimum.", "top_above_the_reactants_eV": {"covered": {"rev-vdW-DF2": 1.94, "r²SCAN+rVV10": 1.76, "optB88-vdW": 2.02, "RPBE": 2.67, "range": "0.91 eV, 43% of their mean size (0.26 eV without RPBE)"}, "clean": {"rev-vdW-DF2": 0.8, "r²SCAN+rVV10": 0.77, "optB88-vdW": 0.92, "RPBE": 1.1}}, "top_above_the_free_molecule_eV": {"covered": {"rev-vdW-DF2": 1.82, "r²SCAN+rVV10": 1.62, "optB88-vdW": 1.86, "RPBE": 2.72, "range": "1.10 eV, 55% of their mean size (0.24 eV without RPBE)", "signs": "agree"}, "clean": {"rev-vdW-DF2": 0.68, "r²SCAN+rVV10": 0.62, "optB88-vdW": 0.77, "RPBE": 1.16}}, "top_above_the_products_eV": {"covered": {"rev-vdW-DF2": 0.48, "r²SCAN+rVV10": 0.78, "optB88-vdW": 0.35, "RPBE": 0.26, "range": "0.52 eV, 111% of their mean size (0.43 eV without RPBE)"}, "clean": {"rev-vdW-DF2": 0.65, "r²SCAN+rVV10": 0.78, "optB88-vdW": 0.62, "RPBE": 0.51}}, "reaction_energy_eV": {"covered": {"rev-vdW-DF2": 1.46, "r²SCAN+rVV10": 0.97, "optB88-vdW": 1.67, "RPBE": 2.42, "range": "1.45 eV, 89% of their mean size (0.70 eV without RPBE)", "signs": "agree"}, "clean": {"rev-vdW-DF2": 0.16, "r²SCAN+rVV10": -0.01, "optB88-vdW": 0.31, "RPBE": 0.58}}, "rise_of_the_top_from_the_clean_face_eV": {"rev-vdW-DF2": 1.13, "r²SCAN+rVV10": 1.0, "optB88-vdW": 1.09, "RPBE": 1.56, "range": "0.56 eV, 47% of their mean size (0.13 eV without RPBE)", "signs": "agree"}, "rates": {"about": "By transition-state theory, at kT/h over the highest in free energy of the top and the two sides, with no tunnelling, diffusion or count of equivalent paths. Where two fragments meet, a constant is per site, and is to be multiplied by both coverages. The adsorbate's atoms vibrate harmonically on a rigid slab, with imaginary modes and those under 50 cm⁻¹ raised to that, which understates the entropy of what is loosely bound. They leave out the layer's own vibrations and the entropy of its arrangements.", "°C": [200, 300, 400], "forward": {"rev-vdW-DF2_zero_point_change_to_the_top_eV": -0.1, "rev-vdW-DF2_prefactor_over_the_top_at_300_°C_per_s": "5.4e+09", "log10_rate_constant_per_s": {"rev-vdW-DF2": [-9.8, -6.4, -4.1], "r²SCAN+rVV10": [-7.9, -4.9, -2.7], "optB88-vdW": [-10.7, -7.2, -4.7], "RPBE": [-17.7, -12.9, -9.6], "range": [9.8, 8.0, 6.9], "range_without_RPBE": [2.8, 2.3, 2.0]}}, "backward": {"rev-vdW-DF2_zero_point_change_to_the_top_eV": -0.04, "rev-vdW-DF2_prefactor_over_the_top_at_300_°C_per_s": "1.6e+13", "log10_rate_constant_per_s": {"rev-vdW-DF2": [8.5, 9.4, 10.0], "r²SCAN+rVV10": [5.2, 6.7, 7.7], "optB88-vdW": [9.9, 10.5, 11.0], "RPBE": [10.9, 11.3, 11.7], "range": [5.7, 4.6, 4.0], "range_without_RPBE": [4.7, 3.8, 3.3]}}, "from_the_gas": {"about": "Of an ideal gas that is trapped at every collision, and then either leaves or takes this step, on 15 sites a nm². It assumes a free way to where the path begins, which may be a ready hole in the layer, so the real chance may be orders of magnitude lower.", "collisions_per_site_and_s_at_10_Pa": [20000.0, 18000.0, 17000.0], "log10_chance_per_collision_if_the_way_in_is_free": {"rev-vdW-DF2": [-21.3, -18.0, -15.6], "r²SCAN+rVV10": [-19.3, -16.3, -14.2], "optB88-vdW": [-21.8, -18.4, -15.9], "RPBE": [-30.9, -25.9, -22.4], "range": [11.6, 9.6, 8.2], "range_without_RPBE": [2.5, 2.1, 1.7]}}}, "in_rev-vdW-DF2": {"apart": {"CH4*": "it lies clear of the slab", "CH3*": "C to 1 Al and 1 Rh", "H*": "H to 1 Al and 2 Rh"}, "along_the_path": {"before": {"eV_against_the_top_on_the_structures_mesh": -1.97, "parting_C1–H3_Å": 1.1, "bonded": "it lies clear of the slab"}, "top": {"eV_against_the_top_on_the_structures_mesh": 0.0, "parting_C1–H3_Å": 1.56, "bonded": "C to 1 Rh; H to 1 Rh"}, "after": {"eV_against_the_top_on_the_structures_mesh": -0.3, "parting_C1–H3_Å": 2.3, "bonded": "C to 1 Rh; H to 1 Al and 2 Rh"}}, "at_the_top": {"bonds_to_the_slab_Å": {"C1–Rh(s)": [2.28], "H3–Rh(s)": [1.68]}, "own_bonds_Å": {"C1–H2": 1.1, "C1–H4": 1.09, "C1–H5": 1.1}, "bader_charge_e": -0.12, "bader_charges_e": {"C1": -0.18, "H2": 0.02, "H3": 0.0, "H4": 0.06, "H5": -0.01}, "work_function_eV": {"the_layer_alone": 4.65, "with_it": 4.42}, "wavenumbers_cm-1": "949i 182 261 283 332 385 756 827 1169 1398 1409 1644 2980 3048 3157", "to_the_nearest_spectators_Å": ["H5–H(l) 1.96", "H4–H(l) 2.00", "H5–H(l) 2.05"], "structure_Å": "C1 0.00 0.00 2.32; H2 -0.21 0.92 2.88; H3 0.46 0.95 1.16; H4 -0.79 -0.71 2.52; H5 0.96 -0.40 2.66; Rh(s) -0.26 -0.08 0.05; H(l) 2.83 -0.12 2.14; H(l) -1.73 -2.49 2.49; H(l) 2.24 -1.99 2.54"}}, "run_times": ["a search for a fragment's layers with the learned potential PET-MAD (120 atoms): 3,419 s on 16 vCPUs (AMD EPYC).", "anneals by molecular dynamics, and relaxations with a learned potential, and not DFT (96 atoms): 130 s on one shared H100.", "relaxations with a learned potential, and not DFT (96 atoms): 2 s on one shared H100.", "rev-vdW-DF2 relaxation of a slab in our DFT code, 5 runs (96 atoms): 85 to 519 s each on 16 vCPUs (AMD EPYC, Intel Xeon).", "rev-vdW-DF2 single point on a slab in our DFT code, with a search for lower electronic states, 4 runs (96 to 101 atoms): 20 to 415 s each on 16 vCPUs (AMD EPYC, Intel Xeon).", "a search for a fragment's poses with the learned potential PET-MAD (69 atoms): 65 s on 16 vCPUs (AMD EPYC).", "a search for a step's saddles with the learned potential PET-MAD, 2 runs (69 to 101 atoms): 461 to 1,626 s each on 16 vCPUs (AMD EPYC, Intel Xeon).", "a search for a fragment's poses among spectators with the learned potential PET-MAD (101 atoms): 305 s on 16 vCPUs (AMD EPYC).", "rev-vdW-DF2 search for a saddle and its ends in our DFT code, with the learned potential PET-MAD choosing the steps (101 atoms): 1,299 s on 16 vCPUs (Intel Xeon).", "r²SCAN+rVV10 single point on a slab in our DFT code, with a search for lower electronic states, 2 runs (96 to 101 atoms): 149 to 161 s each on 16 vCPUs (Intel Xeon).", "optB88-vdW single point on a slab in our DFT code, with a search for lower electronic states, 2 runs (96 to 101 atoms): 59 to 78 s each on 16 vCPUs (Intel Xeon).", "RPBE single point on a slab in our DFT code, with a search for lower electronic states, 2 runs (96 to 101 atoms): 41 to 44 s each on 16 vCPUs (AMD EPYC, Intel Xeon).", "rev-vdW-DF2 force constants of an adsorbate by finite differences in our DFT code (101 atoms): 513 s on 16 vCPUs (Intel Xeon)."]}